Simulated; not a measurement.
{"material": "amorphous Ge₅₀Si₅₀ oxide", "nominal_atomic_percent": {"Ge": 16.67, "O": 66.67, "Si": 16.67}, "how_its_cells_were_made": "The learned potential PET-MAD-S 1.6 cooled 6 melts of about 102 atoms (starting temperature 3800 to 4300 K) at 84 to 94 K/ps, with its pressure corrected to DFT's, to 45% of their starting temperature, and then to 300 K in a few ps. VASP, in r²SCAN+rVV10 without spin, then relaxed each glass's atoms and volume at 0 K. Springs kept the hot anions from pairing. So fast a quench leaves more disorder than a real glass has, and the composition may really crystallise or unmix.", "cell": "Number 5 of 6. One cell's values scatter about the glass's.", "atoms_in_the_cell": {"Ge": 17, "O": 68, "Si": 17}, "structure": {"method": "A learned potential's quench, last relaxed in r²SCAN+rVV10 by our DFT code.", "cubic_cell_side_angstrom": 11.729, "positions_angstrom": {"Ge": [[2.6, 6.5, 4.69], [9.45, 1.34, 8.91], [11.09, 2.05, 11.61], [0.24, 5.96, 9.1], [5.11, 6.62, 9.04], [6.34, 3.12, 1.64], [6.1, 10.01, 5.73], [9.15, 1.89, 2.38], [8.63, 10.15, 9.54], [4.21, 2.8, 6.74], [0.98, 3.8, 4.59], [8.64, 11.73, 4.98], [2.99, 4.32, 9.17], [8.46, 4.64, 6.24], [4.43, 0.55, 1.18], [0.43, 7.89, 6.44], [10.22, 8.96, 4.54]], "O": [[7.06, 3.71, 5.82], [0.84, 1.41, 10.93], [3.72, 5.81, 9.72], [10.46, 7.98, 6.0], [7.36, 9.28, 8.69], [3.86, 7.33, 5.56], [5.26, 10.14, 7.25], [6.01, 3.74, 9.42], [9.9, 7.58, 0.53], [6.45, 3.93, 3.17], [9.72, 3.54, 6.5], [6.29, 1.36, 10.22], [5.8, 5.79, 4.84], [3.63, 0.58, 4.5], [5.41, 1.92, 7.67], [8.93, 10.01, 4.94], [9.98, 9.3, 10.22], [10.57, 1.42, 1.45], [4.86, 8.32, 9.16], [3.09, 2.72, 9.88], [8.84, 5.49, 4.76], [6.41, 8.26, 5.68], [2.78, 1.86, 6.52], [9.87, 5.63, 2.33], [6.24, 4.27, 0.32], [9.73, 1.76, 10.58], [1.17, 0.16, 5.32], [11.5, 3.75, 0.22], [1.3, 4.65, 9.46], [6.35, 6.19, 10.19], [4.92, 2.12, 1.8], [2.55, 9.92, 4.28], [9.73, 8.13, 3.11], [3.31, 0.74, 11.59], [1.1, 4.59, 2.47], [7.85, 2.31, 1.29], [9.56, 3.23, 3.42], [1.72, 5.7, 0.49], [8.33, 4.54, 10.26], [11.33, 4.87, 4.45], [0.31, 2.71, 5.85], [7.88, 11.01, 10.86], [1.12, 7.34, 4.93], [9.06, 6.98, 9.78], [10.52, 5.04, 8.83], [7.97, 2.15, 8.39], [8.22, 5.54, 7.71], [5.18, 10.19, 4.26], [9.28, 11.38, 8.5], [9.86, 0.99, 5.73], [0.87, 6.82, 7.72], [10.85, 1.81, 8.01], [11.63, 9.91, 4.17], [2.3, 3.05, 0.62], [0.27, 7.21, 2.12], [8.52, 0.58, 3.34], [4.7, 3.3, 5.13], [1.07, 9.52, 6.53], [7.09, 11.49, 5.78], [5.44, 10.71, 9.82], [3.65, 4.22, 7.57], [1.86, 2.41, 3.93], [2.77, 6.63, 2.93], [11.63, 7.17, 10.32], [2.29, 4.84, 5.15], [3.73, 11.1, 2.22], [5.87, 11.53, 0.6], [5.54, 6.35, 7.38]], "Si": [[6.37, 11.58, 10.81], [9.01, 5.5, 9.13], [10.63, 2.24, 6.45], [1.2, 4.17, 0.85], [5.74, 9.6, 8.7], [5.42, 6.97, 5.88], [6.73, 4.66, 10.56], [9.89, 4.79, 3.72], [1.19, 10.29, 5.09], [2.37, 1.96, 11.13], [6.42, 2.26, 8.88], [10.15, 7.75, 10.68], [1.51, 6.2, 2.04], [3.79, 10.86, 3.82], [2.29, 1.31, 5.08], [10.37, 7.15, 2.01], [5.99, 4.18, 4.7]]}}, "density": {"method": "The volume that VASP's r²SCAN+rVV10 gave after the learned potential's quench.", "known_error": "It was 4% from the measured density (root mean square) in 45 oxide glasses and dense films.", "g_per_cm3": 2.88}, "thermal_conductivity": {"method": "Calculated by the harmonic theory of Allen and Feldman, in r²SCAN+rVV10 without spin, by our plane-wave PAW DFT code. That relaxed the cell's atoms again at its volume, to 0.003 eV/Å, and found its force constants by perturbation theory, at 500 eV and Γ. They were interpolated to 4×4×4 wavevectors, with the long-ranged forces of the Born charges. A mode's diffusivity sums its couplings to the others by the heat flux, and we gave that sum's delta function a Gaussian's standard deviation of 1.3 meV, which is four spacings of the lower half of the modes. The modes have Bose–Einstein statistics, and the structure is frozen at every temperature. Anharmonicity, the long free paths of sound waves, any electrons' heat and a film's interfaces are left out.", "known_error": "It usually reads low, and it failed its check on films. For about 55 bulk oxide glasses at room temperature, it gave a median 0.8 of the measured value, and 0.65 to 1.1 for eight in ten. About a quarter of those were measured as diffusivities, which we multiplied by our own heat capacities. For 19 oxide and nitride films the median was 0.8 too, but that range was 0.5 to 1.6, and it predicted the changes between one laboratory's films no better than assuming none. In–Zn and In–Ga–Zn oxides read 0.45 to 0.75, and no oxide of Hf or Zr could be checked. Other temperatures are nearly unchecked, and the cold values can be much lower still, as Si₃N₄'s was at 100 K.", "at_300_k_w_per_m_k": 0.645, "along_x_y_and_z_at_300_k_w_per_m_k": [0.581, 0.692, 0.662], "by_temperature_w_per_m_k": {"100 K": 0.399, "150 K": 0.506, "200 K": 0.57, "250 K": 0.613, "300 K": 0.645, "400 K": 0.689, "500 K": 0.718, "600 K": 0.736}}, "dielectric_response": {"method": "Perturbation theory in r²SCAN+rVV10 by our DFT code, on a shifted 2×2×2 mesh, with the ions' part from the harmonic modes at Γ. One soft mode can dominate that part in a cell.", "known_error": "These weren't themselves checked against measurements. In 356 oxide cells both constants were a median 2% above those of a method in VASP, whose static constant erred by about 25% against measured oxides. That one was 1.6 to 1.8 times too high for five of nine films with much La or Zr, and only 0.4 to 0.6 of the four highest measured constants, those of Nb₂O₅, SrTa₂O₆, LaLuO₃ and a bismuth borate.", "electronic_dielectric_constant": 2.33, "static_dielectric_constant": 4.48, "mean_born_charges_e": {"Ge": 3.23, "O": -1.61, "Si": 3.19}}, "run_times": ["r²SCAN+rVV10 relaxation, perturbation theory with a field and Allen–Feldman sums in our DFT code (102 atoms): 1,275 s on 16 vCPUs (AMD EPYC)."]}